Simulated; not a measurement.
{"formula": "AgBO2", "space_group": "Cc", "property": "point defect", "of": {"defect": "interstitial B"}, "method": {"name": "r²SCAN supercell at one k-point, searched from several starting structures in PBEsol, corrected for its size, and set against HSE06's band edges", "program": "VASP 6.6.1, with our DFT code for the band edges and the permittivity, and pydefect 0.10.1 for the correction", "known_error": "This sort of defect wasn't checked systematically, but donors' levels deeper than 0.1 eV were 0.4 eV from measured ones on average, and anion vacancies' 0.6 eV; formation energies were 0.5 eV off for Schottky and Frenkel pairs, nearly all in halides, and a like calculation of neutral oxygen vacancies was 0.8 eV off."}, "notes": ["Charges from +3 to −3 were calculated, in a supercell of 72 atoms whose images lie 10.4 Å apart. There, at one mean-value k-point, away from Γ, VASP relaxed twelve defect structures with PBEsol, and then, with r²SCAN, the best at each charge that the defect held. A relaxation stops, often at its first step in the second functional, once it is predicted to gain under 4 meV more in the first or 8 meV in the second, and that gain is counted. One that runs out of steps may have up to 50 meV left. The size correction (after Kumagai and Oba) uses a static permittivity of 4.4 to 7.5 by axis.", "Each charge's spin was chosen at a k-point that splits degenerate levels, and in PBEsol unless another came close there, so a higher one may be the true one. Only its likeliest places were calculated, so a lower one may have been missed. Only the nearest neighbours are listed, so longer bonds may be left out.", "The remaining notes are on the crystal's structure and ground state.", "r²SCAN puts Cu's and Ag's filled d levels too high, so such a compound's gap is typically 0.8 to 1.5 eV too narrow, and can close."], "caution": "Some of these results are doubtful; see the notes after them.", "values": {"stable_charges": null, "transition_levels": null, "formation_energy_with_fermi_level_at_valence_band_top_eV": null, "formation_energy_with_fermi_level_in_mid_gap_eV": null}, "structure": {"cell": {"a": 4.263, "b": 12.31, "c": 4.413, "beta": 99.51}, "sites": [["Ag", "4a", 0, 0.2405, 0], ["B", "4a", 0.1445, 0.0493, 0.6115], ["O", "4a", 0.0832, 0.0366, 0.2938], ["O", "4a", 0.2612, 0.1445, 0.7315]], "relaxed_in": "r²SCAN", "starting_structure": "a calculated one from the Open Quantum Materials Database"}, "ground_state": {"method": "r²SCAN", "program": "our DFT code", "energy_above_hull_meV_per_atom": 63, "magnetic_order": "none"}, "notes_on_the_results": {"notes": ["The band edges are HSE06's, by our DFT code, 2.8 eV apart. Aligned by the mean electrostatic potential, HSE06's valence-band top lies 0.68 eV below r²SCAN's, and its conduction-band bottom 0.42 eV above r²SCAN's, whose gap is 1.68 eV with the supercell's settings. Unless it is said below, a deep level stays put while those edges move, so its depth changes by that edge's shift.", "The defect's levels aren't settled, since at a charge of −1 and −2 the whole cell rearranged. Started from the same rearrangement, the perfect supercell gains nothing that matters in PBEsol, so the rearrangement is the defect's own, and reaches too far for this cell.", "The study goes on without counting those runs of the defect, so none of the numbers below is settled. That leaves no calculated state at a charge of −1 and −2, though one there may be stable. It may lie far lower, so any formation energy below may be far too high, and any charge beyond those that were calculated is a guess. As the Fermi level rises through the gap, the defect's charge goes from +1 to 0. (+1/0) lies 1.44 eV above the valence-band top and 1.34 eV below the conduction-band bottom.", "At a charge of +1, it has 1 O at 1.30 Å, and one O atom has moved 1.3 Å off its site. At a charge of 0, with one unpaired electron and 71% of the atoms' spin on one B, five Ag and one O, it has 1 O at 1.32 Å, and one O atom has moved 1.8 Å away from it.", "Formation energy, not settled: 6.84 eV with the Fermi level in mid-gap (5.45 eV at the valence-band top and 6.89 eV at the conduction-band bottom), with a chemical potential, counted from the element at 0 K, of −5.99 eV for B, in equilibrium with solid Ag₃B₅O₉ from the Materials Project, solid Ag₃BO₃ from the Materials Project and solid Ag₃O from the Materials Project. By these energies the crystal can't form from O₂ at 1000 K and 1 bar (−1.10 eV for O), so, of the growths that its competing phases allow, the one that needs the least of that gas is taken, whether or not it is the best. These energies put the crystal 63 meV per atom above its competing phases of other formulas, so it is taken as level with them, which narrows the chemical potentials' range or fixes them.", "At a charge of 0 the defect can capture a hole from the valence-band top, which frees 1.44 eV. Its luminescence isn't settled, since its levels aren't, so these numbers are only for information. The atoms then rearrange, by 16.9 amu^½ Å in mass-weighted distance, and give 1.41 eV to phonons, so the emission peaks at 0.03 eV. Of that relaxation, 0.30 eV is the correction for the cell's size, mostly for the ions' polarisation beyond it. The motion and its forces are only those within the cell. An atom moves by 1.5 Å or more, so that distance is too long if a like site lies nearer. By the forces that set off that motion, the phonons' mean energy is 28 meV, and so the Huang–Rhys factor is 50. That makes the band 0.47 eV wide at half its height in the cold, and 0.67 eV at 300 K. The two states' parabolas cross 0.00 eV up, which is the classical barrier to capture without light. Any error in HSE06's gap passes into these energies.", "At a charge of −2 and −3 at least one starting structure didn't settle, or rearranged the whole cell, and is left out.", "These further numbers aren't settled. States at a charge of −1 and −2 aren't counted, since the whole cell rearranged. If they are counted, then by r²SCAN's own states, at +1, 0, −1 and −2, (+1/−1) lies 1.37 eV above the valence-band top, and the uncounted state at a charge of −2 misses being stable by 0.15 eV. The formation energy in mid-gap is then 6.81 eV, under the conditions of growth that favour the defect most.", "The remaining notes are on the crystal's structure and ground state.", "Another structure of this formula, one from the Materials Project in space group Pbcn, lies 63 meV per atom below the crystal."]}, "run_times": {"this_property": ["Our DFT code, r²SCAN single point (8 atoms, 80 k-points): 17 s on 4 vCPUs (AMD EPYC 7R43).", "Our DFT code, HSE06 single point (8 atoms, 80 k-points): 35 s on 16 vCPUs (AMD EPYC).", "Our DFT code, r²SCAN single point with band energies (8 atoms, 240 k-points, bands at 4 k-points): 17 s on 4 vCPUs (AMD EPYC).", "Our DFT code, r²SCAN DFPT Γ-point phonons, permittivity and Born charges with their ground state (8 atoms, 135 k-points, further k-points of its own for the field's response): 34 s on 16 vCPUs (AMD EPYC).", "pydefect, finite-size charge corrections, 17 runs: 2 to 3 s each on 4 vCPUs, summing to 41 s.", "Its runs, timed or not, include those on the perfect crystal, and any on an element, but not those behind its hull of competing phases."]}}